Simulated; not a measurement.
{"formula": "Li4NCl", "space_group": "R-3m", "property": "elastic stiffness", "method": {"name": "r²SCAN, from the stresses under strains of about 1% with the atoms relaxed, at 0 K", "program": "dft", "known_error": "In our tests of r²SCAN on semiconductors and insulators without moments, the bulk modulus was typically 6% from the measured one (167 crystals), and the shear modulus 4%, mostly too high (57)."}, "notes": ["The constants are the independent ones, in Voigt's notation, with x along a and y in the plane of a and b.", "The first three moduli are a polycrystal's, as Hill's means of Reuss's and Voigt's bounds, and they give the sound speeds and the Debye temperature. The hydrostatic bulk modulus is a single crystal's, in the limit of zero pressure. The minimum conductivity is Cahill's estimate of what vibrations alone would carry in the same solid fully disordered, at high temperature, and isn't the crystal's.", "An elastically stable crystal can still have unstable vibrations.", "The remaining notes are on the crystal's structure and ground state.", "The gap in r²SCAN is typically 20 to 30% too narrow, by our tests."], "structure": {"cell": {"a": 3.625, "c": 19.713}, "sites": [["Li", "6c", 0, 0, 0.0966], ["Li", "6c", 0, 0, 0.3443], ["N", "3a", 0, 0, 0], ["Cl", "3b", 0, 0, 0.5]], "relaxed_in": "r²SCAN", "starting_structure": "a calculated one from the Materials Project"}, "values": {"bulk_modulus_GPa": 42.8, "shear_modulus_GPa": 33.0, "young_modulus_GPa": 78.8, "poisson_ratio": 0.19, "elastically_stable": true, "elastic_constants_GPa": {"C11": 99.4, "C12": 26.1, "C13": 15.0, "C33": 78.4, "C44": 28.3, "C14": -1.1}, "density_g_per_cm3": 1.71, "hydrostatic_bulk_modulus_GPa": 42.3, "bulk_modulus_bounds_GPa": [42.3, 43.3], "shear_modulus_bounds_GPa": [32.6, 33.4], "universal_anisotropy_index": 0.14, "bulk_over_shear_modulus": 1.3, "young_moduli_along_x_y_z_GPa": [90.9, 90.9, 74.8], "linear_compressibilities_along_x_y_z_per_TPa": [6.75, 6.75, 10.2], "longitudinal_sound_speed_km_per_s": 7.12, "transverse_sound_speed_km_per_s": 4.39, "mean_sound_speed_km_per_s": 4.84, "debye_temperature_K": 622, "minimum_lattice_thermal_conductivity_W_per_m_K": 1.6}, "ground_state": {"method": "r²SCAN", "program": "dft", "energy_above_hull_meV_per_atom": 0, "magnetic_order": "none"}, "run_times": {"this_property": ["r²SCAN relaxation in a fixed cell for the elastic constants, 4 runs (6 atoms, 256 k-points): from 8 s (3 steps) to 12 s (4 steps) on 4 vCPUs (AMD EPYC), summing to 41 s."]}}